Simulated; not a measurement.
{"title": "Selective deposition: binding and first reactions of RuCp₂ [bis(cyclopentadienyl)ruthenium] on amorphous TiO₂ with 4.1 OH per nm²", "notation": "A star marks what is bound to the surface. Cp is cyclopentadienyl.", "series": [{"series": "Selective deposition: RuCp₂ [bis(cyclopentadienyl)ruthenium] on each surface", "what_changes": "the surface"}, {"series": "Selective deposition: each precursor on amorphous TiO₂ with 4.1 OH per nm²", "what_changes": "the precursor"}], "method": {"slab": "The slab is a free film of fixed area, which a learned potential quenched from the melt and r²SCAN+rVV10 relaxed. Its lower part is held, and its back is bare. r²SCAN+rVV10 chose the places of three split water molecules on top, and found none of the potential's annealed forms lower. For this record DFT relaxed all but the 47 held atoms of the slab's 117 (Ti₃₆H₆O₇₅), in a periodic cell of 13.00 by 13.00 Å at 120° (1.46 nm²) that is 32.5 Å high.", "dft": "Plane-wave PAW DFT, with a cutoff of 540 eV (around which the plane waves fade out), the Γ point alone, Gaussian smearing of 0.01 eV and a dipole correction. Each gas is one molecule in a box, at the same cutoff. Structures were converged on r²SCAN+rVV10's own forces, to 0.03 eV/Å unless a doubt says otherwise, by our optimiser, in which a learned potential only chooses the next point. Each energy is then a single point with a search for lower electronic states, magnetic ones included. The values in HSE06-D3(BJ), optB88-vdW and rev-vdW-DF2 are such single points on r²SCAN+rVV10's structures, and not those methods' own minima or saddles. ωB97M-V was run only where r²SCAN+rVV10 gives the slab a gap of over 1.2 eV in all the states concerned.", "search_for_poses": "Poses of the whole molecule were proposed by the learned potential PET-MAD-S 1.6.0 and another learned potential, from 240 starts and by brief heating. DFT relaxed 7 of the lowest. The bound state is the lowest that stayed whole, of those and of the reactions' own starts, and a lower one may exist.", "search_for_reactions": "The sorts of reaction were chosen by rule, from the molecule's groups and the face's sites. Each was searched with the potential PET-MAD (PET-MAD-S 1.6, learned from r²SCAN without spin), with D3(BJ) added, from many docked starts at a few sites of each kind and from the lowest poses, by climbing from half-made bonds and by driving them. A second search with a learned potential proposed further paths. DFT followed the likeliest paths of the likeliest sorts, going by their tops and by how firmly their products are held. A product is its own path's, and a lower one may lie at another site. A saddle has a negative curvature in DFT, and was followed down on both sides. No barrier was searched for between the gas, the bound state and a path's own start. A lower path, or another reaction altogether, may exist.", "warnings": "The optimiser's points go through the program's interface for dynamics, which can warn of a trajectory's energy whenever the search jumps to an unrelated structure. A real change of electronic state at a given structure shows against its single point, and is then listed as a doubt.", "states": "All of these are r²SCAN+rVV10's, unless a key names another method. An atom's number is its place in the cell, and a bonded neighbour is any atom within about 1.3 times the sum of the covalent radii, which at a saddle can be a mere contact. Energies count from the surface before the step, with any arriving gas far away. An imaginary wavenumber is from DFT's curvature along a direction that the optimiser's model gave, so its size is a lower limit. A slab's gap and edges are those of the whole thin slab at its k-points, surface states and underside included, so they aren't the material's own. Where a molecule has no bound empty level, its LUMO is a state of its box. The dipole is the whole cell's, and is positive where its positive end is on top. Lists of vibrations hold the other atoms still, and so can give a smaller imaginary one. Positions are those of the molecule and the atoms that hold it, with the vacuum along +z."}, "known_errors": ["This method's transition states missed our check against measurements: r²SCAN+rVV10 put 18 of 19, mostly of small molecules on silicon and metals, lower against the gas than experiments do, and was off by 0.38 eV on average (76% of their mean size, or 3.7 decades in a rate at 250 °C), and rev-vdW-DF2 by 0.30 eV (59%). A second check judged r²SCAN+rVV10's mean errors by pass marks that we fixed beforehand. Its measurements are mostly of small molecules, and its desorptions mostly of weakly bound ones, near 200 K. The 55 free-energy barriers to desorption from metals were 22% off, mostly too high, which passes, but is no better than guessing one value for all (rev-vdW-DF2 was 30% off, mostly too low, and misses). Without Au and Ag r²SCAN+rVV10's error is 32%, which would miss. The 31 on bare oxides and graphite were 18% off, which passes (rev-vdW-DF2 was 29% off, and misses). The 20 prefactors of desorption were 1.5 decades off, mostly too high, which only just passes, but is no better than guessing one value for all. The 16 free-energy barriers to a first reaction on metals were 26% off, mostly too low, which misses (rev-vdW-DF2 was 26% off, mostly too low, and misses). The 14 free-energy barriers to a layer's decomposition on metals were 51% off, mostly too high, which misses, and is no better than guessing one value for all (rev-vdW-DF2 was 50% off, and misses). The worst was four times too high, in a perfect layer that left its fragments no free site, and 3 more layers gave no value. The 10 chances that a precursor reacts at a collision were 4.2 decades off, too high in 8, which misses, and is no better than guessing one value for all (rev-vdW-DF2 was 4.0 decades off, too high in 8, and misses). About half of those references are our estimates from the dose that saturates a face, whereas the calculation is for its best site. The 12 chances that H₂ or CH₄ reacts at a collision with a metal were 1.6 decades off, too high in 12, which passes (rev-vdW-DF2 was 1.0 decades off, too high in 10, and passes). The 43 full layers' densities were 27% off, which misses. On metals the outcome was right for 42 of 43 molecules that react on heating, and 18 of 27 that leave whole, which misses. Another 5 of its slowest cases hadn't ended. No rate was checked for a precursor of Mo, Ru or Hf, on a native oxide, or for any precursor on a layer.", "In r²SCAN+rVV10, 39 bound states moved by 0.02 eV on average (1% of the binding), and by 0.2 eV at most. The tops of 34 fastest reactions moved by 0.11 eV (11% of the barrier): four were lower by 0.1 to 0.5 eV, and three were higher, the worst by 0.8 and 1.2 eV. Once a slower reaction's top fell by 0.5 eV, which made it the fastest. Both searches share their potentials and their rules for sites, so they can miss the same path.", "Outside the rates, energies are electronic ones, extrapolated to no smearing, with no zero-point, thermal or entropy terms and no spin–orbit coupling. They hold for this slab and coverage, and the slab's size wasn't varied for this case.", "The face is one ideal slab, without steps, defects or impurities other than any that its description names, and it carries one such molecule in each cell.", "These are calculated steps on ideal slabs, and no forecast of whether or where a film grows, even where the methods agree. A rule that we built on such steps called 22 of 50 published cases of selective deposition rightly (44%), where always saying “no selectivity” gets 25."], "binding": {"value": {"quantity": "adsorption energy, which is negative where it binds. With its sign turned it's the barrier to desorption, if none lies in the way of adsorption", "eV": {"r²SCAN+rVV10": -1.06, "HSE06-D3(BJ)": -1.24, "optB88-vdW": -1.19, "rev-vdW-DF2": -0.93}, "agreement": "The slab's 4 methods with dispersion agree on the sign, and span 0.31 eV, or 29% of r²SCAN+rVV10's value."}, "relaxed_poses_above_the_lowest_in_r²SCAN+rVV10_eV": "0.00, 0.00, 0.04, 0.04, 0.04, 0.04, 0.06. These are the relaxations' own energies, before any search for a lower magnetic state.", "shortest_distances_Å": {"its Ru to the face's H": 2.48}, "states": {"the surface alone": {"bonded_neighbours_Å": {"H111": "O81 0.97", "H116": "O115 0.96"}, "bader_charges_e": {"H111": 0.61, "H116": 0.6}, "gap_eV": {"r²SCAN+rVV10": 3.22, "HSE06-D3(BJ)": 4.4}, "band_edges_from_the_vacuum_eV": {"r²SCAN+rVV10": {"highest_filled": -7.81, "lowest_empty": -4.6}, "HSE06-D3(BJ)": {"highest_filled": -8.55, "lowest_empty": -4.15}}, "dipole_e_Å": 0.3}, "the free molecule": {"bonded_neighbours_Å": {"Ru118": "10 C at 2.18 to 2.18", "C122": "H127 1.08, C121 1.43, C123 1.43, Ru118 2.18"}, "bader_charges_e": {"Ru118": 0.66, "C122": -0.11}, "homo_lumo_gap_eV": {"r²SCAN+rVV10": 4.29, "HSE06-D3(BJ)": 5.16}}, "the bound molecule": {"bonded_neighbours_Å": {"H111": "O81 0.97", "H116": "O115 0.98", "Ru118": "10 C at 2.17 to 2.20", "C122": "H127 1.08, C123 1.43, C121 1.43, Ru118 2.19"}, "bader_charges_e": {"H111": 0.62, "H116": 0.6, "Ru118": 0.64, "C122": -0.14, "sum over the atoms from the gas": 0.09}, "gap_eV": {"r²SCAN+rVV10": 1.07, "HSE06-D3(BJ)": 2.23}, "dipole_e_Å": 0.59}}, "vibrations": {"method": "r²SCAN+rVV10, harmonic, with imaginary wavenumbers written as negative", "moving_atoms": "C10H10Ru", "zero_point_energy_less_the_reactants_eV": 0.04, "wavenumbers_per_cm": [3241, 3238, 3229, 3229, 3226, 3222, 3216, 3213, 3211, 3208, 1439, 1434, 1427, 1424, 1382, 1381, 1359, 1357, 1276, 1269, 1123, 1113, 1074, 1072, 1063, 1060, 1021, 1016, 1007, 1004, 924, 913, 910, 900, 873, 867, 851, 850, 846, 841, 831, 826, 823, 819, 614, 610, 601, 598, 456, 451, 399, 396, 386, 336, 171, 157, 74, 63, 53, 48, 42, 27, 24]}, "positions_Å": "O81 5.80 11.17 15.66; H111 6.62 10.95 16.11; O115 12.12 9.22 16.79; H116 11.50 9.87 17.18; Ru118 10.17 11.72 18.16; C119 9.59 11.23 16.11; C120 9.03 12.49 16.48; C121 8.16 12.28 17.59; C122 8.17 10.88 17.91; C123 9.06 10.23 16.99; H124 10.29 11.05 15.31; H125 9.24 13.44 16.01; H126 7.58 13.04 18.10; H127 7.61 10.40 18.70; H128 9.26 9.17 16.95; C129 11.75 13.13 18.69; C130 12.34 11.84 18.49; C131 11.76 10.95 19.45; C132 10.83 11.69 20.24; C133 10.82 13.03 19.77; H134 11.98 14.02 18.11; H135 13.08 11.59 17.75; H136 12.01 9.90 19.57; H137 10.24 11.30 21.05; H138 10.22 13.84 20.15"}, "reactions": [{"sort": "exchange of its C₅H₅ with the face's O–H", "equation": "O–H* + RuCp₂ → O–Ru(C₅H₅)* + CpH", "reacting_bonds": {"where_the_path's_search_began": "at an OH bonded to one Ti, with that group's own hydrogen", "bonds_to_form": ["H111–C119", "Ru118–O81"], "bonds_to_break": ["O81–H111"], "bonds_free_to_break_or_stay": ["Ru118–C119", "Ru118–C120", "Ru118–C121", "Ru118–C122", "Ru118–C123"]}, "outcome": "Two saddles were found on the path.", "values": [{"quantity": "barrier, from the bound molecule to the highest saddle", "eV": {"r²SCAN+rVV10": 1.57, "HSE06-D3(BJ)": 1.78, "optB88-vdW": 1.44, "rev-vdW-DF2": 1.52}, "agreement": "The slab's 4 methods with dispersion span 0.34 eV, or 22% of r²SCAN+rVV10's value."}, {"quantity": "energy of the highest saddle, from the reactants apart", "eV": {"r²SCAN+rVV10": 0.51, "HSE06-D3(BJ)": 0.55, "optB88-vdW": 0.25, "rev-vdW-DF2": 0.59}, "agreement": "The slab's 4 methods with dispersion agree on the sign, and span 0.34 eV, or 67% of r²SCAN+rVV10's value."}, {"quantity": "reaction energy with all the products on the surface, from the reactants apart", "eV": {"r²SCAN+rVV10": 0.45, "HSE06-D3(BJ)": 0.56, "optB88-vdW": 0.19, "rev-vdW-DF2": 0.53}, "agreement": "The slab's 4 methods with dispersion agree on the sign, and span 0.37 eV, or 82% of r²SCAN+rVV10's value."}, {"quantity": "reaction energy with the by-product in the gas, from the reactants apart", "eV": {"r²SCAN+rVV10": 0.92, "HSE06-D3(BJ)": 0.89, "optB88-vdW": 0.71, "rev-vdW-DF2": 0.99}, "agreement": "The slab's 4 methods with dispersion agree on the sign, and span 0.28 eV, or 30% of r²SCAN+rVV10's value."}, {"quantity": "desorption energy of the by-product, which includes the surface's relaxation afterwards, with no barrier searched for", "eV": {"r²SCAN+rVV10": 0.48, "HSE06-D3(BJ)": 0.33, "optB88-vdW": 0.53, "rev-vdW-DF2": 0.46}, "agreement": "The slab's 4 methods with dispersion agree on the sign, and span 0.20 eV, or 42% of r²SCAN+rVV10's value."}], "notes": ["Where two minima follow each other on the path, the saddle between them wasn't located. They can differ in conformation or in bonding."], "states": [{"state": "the path's start", "is": "a minimum", "energy_eV": -1.01, "lengths_Å": {"H111–C119": 2.69, "Ru118–O81": 4.1, "O81–H111": 0.97, "Ru118–C119": 2.2, "Ru118–C120": 2.18, "Ru118–C121": 2.17, "Ru118–C122": 2.19, "Ru118–C123": 2.2}, "bonded_neighbours_Å": {"O81": "H111 0.97, Ti73 1.81", "H111": "O81 0.97", "Ru118": "10 C at 2.17 to 2.20", "C119": "H124 1.08, C120 1.43, C123 1.43, Ru118 2.20", "C120": "H125 1.08, C121 1.43, C119 1.43, Ru118 2.18", "C121": "H126 1.08, C120 1.43, C122 1.43, Ru118 2.17", "C122": "H127 1.08, C121 1.43, C123 1.43, Ru118 2.19", "C123": "H128 1.08, C119 1.43, C122 1.43, Ru118 2.20"}, "bader_charges_e": {"O81": -1.16, "H111": 0.61, "Ru118": 0.62, "C119": -0.12, "C120": -0.11, "C121": -0.1, "C122": -0.12, "C123": -0.11, "sum over the atoms from the gas": 0.08}, "gap_eV": {"r²SCAN+rVV10": 1.03, "HSE06-D3(BJ)": 2.15}, "dipole_e_Å": 0.6}, {"state": "saddle 1", "is": "a saddle", "energy_eV": -0.32, "lengths_Å": {"H111–C119": 2.14, "Ru118–O81": 3.27, "O81–H111": 1.52, "Ru118–C119": 2.21, "Ru118–C120": 2.2, "Ru118–C121": 2.18, "Ru118–C122": 2.18, "Ru118–C123": 2.21}, "angles_deg": {"O81–H111–C119": 113, "Ru118–C119–H111": 47, "H111–O81–Ru118": 1, "C119–Ru118–O81": 65, "C120–Ru118–O81": 88, "C121–Ru118–O81": 124, "C122–Ru118–O81": 123, "C123–Ru118–O81": 86}, "imaginary_wavenumber_per_cm": 392, "bonded_neighbours_Å": {"O81": "Ti73 1.70", "H111": "Ru118 1.74", "Ru118": "H111 1.74, 10 C at 2.18 to 2.21", "C119": "H124 1.08, C120 1.43, C123 1.43, Ru118 2.21", "C120": "H125 1.08, C121 1.42, C119 1.43, Ru118 2.20", "C121": "H126 1.08, C120 1.42, C122 1.43, Ru118 2.18", "C122": "H127 1.08, C123 1.42, C121 1.43, Ru118 2.18", "C123": "H128 1.08, C122 1.42, C119 1.43, Ru118 2.21"}, "bader_charges_e": {"O81": -1.02, "H111": 0.21, "Ru118": 0.68, "C119": -0.09, "C120": -0.1, "C121": -0.11, "C122": -0.11, "C123": -0.1}, "gap_eV": {"r²SCAN+rVV10": 2.35, "HSE06-D3(BJ)": 3.56}, "dipole_e_Å": 1.26}, {"state": "intermediate 1", "is": "a minimum", "energy_eV": -0.38, "lengths_Å": {"H111–C119": 2.07, "Ru118–O81": 3.71, "O81–H111": 2.12, "Ru118–C119": 2.2, "Ru118–C120": 2.2, "Ru118–C121": 2.19, "Ru118–C122": 2.19, "Ru118–C123": 2.21}, "other_bonds_since_the_reactants": "H111–Ru118 formed"}, {"state": "intermediate 2", "is": "a minimum", "energy_eV": -0.31, "lengths_Å": {"H111–C119": 2.05, "Ru118–O81": 3.74, "O81–H111": 2.15, "Ru118–C119": 2.2, "Ru118–C120": 2.21, "Ru118–C121": 2.19, "Ru118–C122": 2.18, "Ru118–C123": 2.2}, "other_bonds_since_the_reactants": "H111–Ru118 formed"}, {"state": "saddle 2", "is": "a saddle", "energy_eV": 0.51, "lengths_Å": {"H111–C119": 1.1, "Ru118–O81": 2.82, "O81–H111": 2.23, "Ru118–C119": 2.55, "Ru118–C120": 2.22, "Ru118–C121": 2.17, "Ru118–C122": 2.19, "Ru118–C123": 2.24}, "angles_deg": {"O81–H111–C119": 139, "Ru118–C119–H111": 86, "H111–O81–Ru118": 63, "C119–Ru118–O81": 71, "C120–Ru118–O81": 92, "C121–Ru118–O81": 128, "C122–Ru118–O81": 124, "C123–Ru118–O81": 88}, "imaginary_wavenumber_per_cm": 45, "bonded_neighbours_Å": {"O81": "Ti73 1.69", "H111": "C119 1.10", "Ru118": "9 C at 2.13 to 2.24", "C119": "H111 1.10, H124 1.10, C120 1.50, C123 1.50", "C120": "H125 1.08, C121 1.40, C119 1.50, Ru118 2.22", "C121": "H126 1.08, C120 1.40, C122 1.44, Ru118 2.17", "C122": "H127 1.08, C123 1.40, C121 1.44, Ru118 2.19", "C123": "H128 1.08, C122 1.40, C119 1.50, Ru118 2.24"}, "bader_charges_e": {"O81": -1.04, "H111": 0.09, "Ru118": 0.8, "C119": 0.0, "C120": -0.12, "C121": -0.09, "C122": -0.09, "C123": -0.11}, "gap_eV": {"r²SCAN+rVV10": 2.34, "HSE06-D3(BJ)": 3.5}, "dipole_e_Å": 1.47}, {"state": "the path's end", "is": "a minimum", "energy_eV": 0.45, "lengths_Å": {"H111–C119": 1.08, "Ru118–O81": 2.34, "O81–H111": 2.35, "Ru118–C119": 2.7, "Ru118–C120": 2.25, "Ru118–C121": 2.16, "Ru118–C122": 2.17, "Ru118–C123": 2.26}, "bonded_neighbours_Å": {"O81": "Ti73 1.73, Ru118 2.34", "H111": "C119 1.08", "Ru118": "9 C at 2.16 to 2.26, O81 2.34", "C119": "H111 1.08, H124 1.10, C123 1.50, C120 1.51", "C120": "H125 1.08, C121 1.41, C119 1.51, Ru118 2.25", "C121": "H126 1.08, C120 1.41, C122 1.44, Ru118 2.16", "C122": "H127 1.08, C123 1.40, C121 1.44, Ru118 2.17", "C123": "H128 1.08, C122 1.40, C119 1.50, Ru118 2.26"}, "bader_charges_e": {"O81": -1.06, "H111": 0.05, "Ru118": 0.86, "C119": 0.06, "C120": -0.12, "C121": -0.1, "C122": -0.1, "C123": -0.1}, "gap_eV": {"r²SCAN+rVV10": 1.93, "HSE06-D3(BJ)": 2.96}, "dipole_e_Å": 1.29}, {"state": "the surface after the step", "is": "a minimum", "lengths_Å": {"Ru118–O81": 2.1}, "bonded_neighbours_Å": {"O81": "Ti73 1.71, Ru118 2.10", "Ru118": "O81 2.10, O24 2.23, O45 2.27, C131 2.10, C130 2.11, C132 2.11, C133 2.12, C129 2.13"}, "bader_charges_e": {"O81": -1.04, "Ru118": 0.92}, "gap_eV": {"r²SCAN+rVV10": 0.98, "HSE06-D3(BJ)": 2.03}, "band_edges_from_the_vacuum_eV": {"r²SCAN+rVV10": {"highest_filled": -5.35, "lowest_empty": -4.36}, "HSE06-D3(BJ)": {"highest_filled": -6.0, "lowest_empty": -3.97}}, "dipole_e_Å": 0.5, "other_bonds_since_the_reactants": "O24–Ru118 and O45–Ru118 formed"}, {"state": "the leaving gas", "is": "a molecule of C₅H₆", "lengths_Å": {"H111–C119": 1.1}, "bonded_neighbours_Å": {"H111": "C119 1.10", "C119": "H111 1.10, H124 1.10, C120 1.50, C123 1.50", "C120": "H125 1.08, C121 1.35, C119 1.50", "C121": "H126 1.08, C120 1.35, C122 1.46", "C122": "H127 1.08, C123 1.35, C121 1.46", "C123": "H128 1.08, C122 1.35, C119 1.50"}, "bader_charges_e": {"H111": 0.03, "C119": 0.02, "C120": -0.05, "C121": -0.04, "C122": -0.04, "C123": -0.05}, "homo_lumo_gap_eV": {"r²SCAN+rVV10": 4.15, "HSE06-D3(BJ)": 5.0}}], "vibrations_at_its_top": {"method": "r²SCAN+rVV10, harmonic, with imaginary wavenumbers written as negative", "moving_atoms": "C10H11ORu", "zero_point_energy_less_the_reactants_eV": 0.06, "wavenumbers_per_cm": [3320, 3245, 3243, 3227, 3225, 3219, 3214, 3210, 3204, 3019, 2926, 1477, 1464, 1453, 1424, 1403, 1394, 1382, 1373, 1283, 1271, 1263, 1133, 1105, 1097, 1075, 1071, 1067, 1058, 1028, 1002, 965, 955, 946, 941, 936, 933, 928, 899, 859, 846, 843, 835, 830, 826, 791, 754, 728, 604, 595, 579, 465, 430, 407, 374, 349, 320, 292, 280, 260, 148, 141, 93, 86, 80, 48, 35, 30, -28]}, "positions_Å": {"saddle 2": "Ti73 5.44 10.81 14.05; O81 5.76 11.10 15.68; H111 5.81 9.66 17.38; Ru118 7.42 11.77 17.86; C119 6.38 9.49 18.30; C120 6.18 10.61 19.28; C121 7.41 10.94 19.87; C122 8.46 10.30 19.11; C123 7.86 9.58 18.07; H124 6.06 8.50 18.68; H125 5.22 10.94 19.63; H126 7.57 11.59 20.72; H127 9.52 10.41 19.29; H128 8.38 9.01 17.31; C129 7.56 13.30 16.29; C130 8.87 12.93 16.66; C131 8.99 13.20 18.06; C132 7.76 13.79 18.52; C133 6.86 13.84 17.42; H134 7.13 13.10 15.33; H135 9.62 12.52 16.00; H136 9.87 13.03 18.66; H137 7.55 14.12 19.52; H138 5.85 14.22 17.41", "the surface after the step": "Ti73 5.37 10.81 13.90; O81 5.64 11.05 15.57; Ru118 7.56 10.34 16.00; C129 8.85 11.89 16.69; C130 9.60 10.70 16.37; C131 9.14 9.64 17.21; C132 8.08 10.16 18.04; C133 7.92 11.54 17.71; H134 8.96 12.86 16.22; H135 10.37 10.61 15.62; H136 9.46 8.61 17.17; H137 7.51 9.61 18.77; H138 7.17 12.20 18.12"}}, {"sort": "scission of its Ru–C₅H₅ bond", "equation": "RuCp₂ → Ru(C₅H₅)* + C₅H₅*", "reacting_bonds": {"where_the_path's_search_began": "with the molecule's Ru brought to an OH bonded to one Ti, and its C to a Ti atom bonded to five O, across the bond between those", "bonds_to_form": ["Ru118–O115", "C123–Ti100"], "bonds_to_break": ["Ru118–C119", "Ru118–C120", "Ru118–C121", "Ru118–C122", "Ru118–C123"], "bonds_free_to_break_or_stay": ["O115–Ti100"]}, "outcome": "4 saddles were found on the path.", "doubts": ["Some of these results are doubtful; see the notes after them."], "values": [{"quantity": "barrier, from the bound molecule to the highest saddle", "eV": {"r²SCAN+rVV10": 2.28, "HSE06-D3(BJ)": 2.51, "optB88-vdW": 2.3, "rev-vdW-DF2": 2.4}, "agreement": "The slab's 4 methods with dispersion span 0.23 eV, or 10% of r²SCAN+rVV10's value."}, {"quantity": "energy of the highest saddle, from the reactants apart", "eV": {"r²SCAN+rVV10": 1.23, "HSE06-D3(BJ)": 1.27, "optB88-vdW": 1.1, "rev-vdW-DF2": 1.47}, "agreement": "The slab's 4 methods with dispersion agree on the sign, and span 0.37 eV, or 30% of r²SCAN+rVV10's value."}, {"quantity": "reaction energy with all the products on the surface, from the reactants apart", "eV": {"r²SCAN+rVV10": 1.2, "HSE06-D3(BJ)": 1.22, "optB88-vdW": 1.08, "rev-vdW-DF2": 1.45}, "agreement": "The slab's 4 methods with dispersion agree on the sign, and span 0.37 eV, or 31% of r²SCAN+rVV10's value."}], "notes": ["Where two minima follow each other on the path, the saddle between them wasn't located. They can differ in conformation or in bonding."], "states": [{"state": "saddle 4", "is": "a saddle", "energy_eV": 1.23, "lengths_Å": {"Ru118–O115": 2.1, "C123–Ti100": 2.5, "Ru118–C119": 4.54, "Ru118–C120": 3.91, "Ru118–C121": 2.94, "Ru118–C122": 3.11, "Ru118–C123": 4.12, "O115–Ti100": 1.97}, "angles_deg": {"C119–Ru118–O115": 58, "C120–Ru118–O115": 74, "C121–Ru118–O115": 82, "C122–Ru118–O115": 64, "C123–Ru118–O115": 51, "Ti100–O115–Ru118": 97, "Ru118–C123–Ti100": 47, "O115–Ti100–C123": 92}, "imaginary_wavenumber_per_cm": 67, "bonded_neighbours_Å": {"Ti100": "O89 1.88, O115 1.97, O71 2.04, O11 2.14, O50 2.17, C119 2.36, C120 2.47, C123 2.50", "O115": "H116 0.96, Ti100 1.97, Ru118 2.10", "Ru118": "C131 2.09, C133 2.10, C132 2.11, C130 2.12, C129 2.12, O115 2.10, O71 2.12", "C119": "H124 1.08, C120 1.41, C123 1.41, Ti100 2.36", "C120": "H125 1.08, C119 1.41, C121 1.41, Ti100 2.47", "C121": "H126 1.08, C122 1.41, C120 1.41", "C122": "H127 1.08, C123 1.41, C121 1.41", "C123": "H128 1.08, C122 1.41, C119 1.41, Ti100 2.50"}, "bader_charges_e": {"Ti100": 2.22, "O115": -1.17, "Ru118": 0.88, "C119": -0.16, "C120": -0.14, "C121": -0.11, "C122": -0.1, "C123": -0.12, "sum over the atoms from the gas": 0.41}, "gap_eV": {"r²SCAN+rVV10": 1.26, "HSE06-D3(BJ)": 2.31}, "dipole_e_Å": 1.09, "other_bonds_since_the_reactants": "O71–Ru118 formed"}, {"state": "the path's end", "is": "a minimum", "energy_eV": 1.2, "lengths_Å": {"Ru118–O115": 2.07, "C123–Ti100": 2.46, "Ru118–C119": 4.79, "Ru118–C120": 4.15, "Ru118–C121": 3.16, "Ru118–C122": 3.33, "Ru118–C123": 4.37, "O115–Ti100": 1.99}, "bonded_neighbours_Å": {"Ti100": "O89 1.88, O115 1.99, O71 2.04, O50 2.16, O11 2.24, C119 2.37, C120 2.44, C123 2.46, C122 2.56, C121 2.57", "O115": "H116 0.96, Ti100 1.99, Ru118 2.07", "Ru118": "O115 2.07, O71 2.11, C133 2.09, C131 2.11, C129 2.11, C132 2.12, C130 2.14", "C119": "H124 1.08, C123 1.41, C120 1.41, Ti100 2.37", "C120": "H125 1.08, C121 1.41, C119 1.41, Ti100 2.44", "C121": "H126 1.08, C120 1.41, C122 1.41, Ti100 2.57", "C122": "H127 1.08, C123 1.40, C121 1.41, Ti100 2.56", "C123": "H128 1.08, C122 1.40, C119 1.41, Ti100 2.46"}, "bader_charges_e": {"Ti100": 2.21, "O115": -1.16, "Ru118": 0.88, "C119": -0.15, "C120": -0.15, "C121": -0.1, "C122": -0.11, "C123": -0.12, "sum over the atoms from the gas": 0.44}, "gap_eV": {"r²SCAN+rVV10": 1.4, "HSE06-D3(BJ)": 2.46}, "dipole_e_Å": 1.11, "other_bonds_since_the_reactants": "O71–Ru118, Ti100–C119, Ti100–C120, Ti100–C121 and Ti100–C122 formed"}], "notes_on_the_results": {"doubts": ["Its product is only a shoulder just past the saddle, and no settled form of it was found.", "Ru118–C119 and Ru118–C123 parted between the path's start and intermediate 1, where no saddle was located, so the saddles given are those of other parts of the step.", "Intermediate 1 lies 1.65 eV above the path's start. No path up to it was converged, so a higher saddle may lie there."]}}], "rates": {"about": "Rates are by transition-state theory, from each named method's energies on r²SCAN+rVV10's structures, with a value for each temperature. The spread is the range of the methods' logarithms. rev-vdW-DF2 and optB88-vdW are close kin, so their agreement shows little. Gases are ideal, with their translation, rigid rotation, symmetry number and spin. Calculated vibrations are r²SCAN+rVV10's harmonic ones, of the whole molecule and of the surface's light atoms that it engages. A small imaginary one counts as real, and any under 50 cm⁻¹ is raised to that. Estimated vibrations come from a rule of ours, which turns a gas's rigid motions into soft vibrations and is fitted to calculated ones, so their prefactors are only typical ones. On 919 calculated states, most of them outside that fit, it misses the free energy's thermal part by 12% on average (about 13-fold in a rate at 280 °C), and by far more with bulky ligands, so it's shifted to match a like calculated state where there is one. Every site is taken to cover 0.2 nm², to match the calculated one, to ignore its neighbours and to trap each molecule that strikes it while it's empty. Desorption follows from that by detailed balance. “At once” marks a constant over kT/h, about 10¹³ s⁻¹, where this theory fails and no spread is given. A reaction's rate is how fast an unreacted site is converted for good, if that were its only reaction. A product can fall back until its by-product leaves, or until a further step uses it up, which is assumed to take a second. Only the time that a site spends unreacted is counted, so a rate can exceed that step's. The rate includes the wait for a molecule, so it can't exceed the collisions, and methods that all reach that limit may still differ on the barrier. Tunnelling, other conformers and a weakly bound molecule's free gliding are left out, so the spread isn't the whole error. These are single steps on an ideal face, and not rates of growth.", "celsius": [150, 250, 350, 450], "gas_pressure_Pa": 10, "log10_collisions_with_a_site_per_second": [4.2, 4.2, 4.1, 4.1], "the_whole_molecule": {"vibrations": "calculated", "entropy_of_adsorption_J_per_mol_K_at_250_C_and_1_bar": -161, "desorption": {"log10_prefactor_per_second_at_250_C": 16.4, "arrhenius_activation_energy_eV_at_250_C": {"r²SCAN+rVV10": 0.94, "rev-vdW-DF2": 0.81, "optB88-vdW": 1.07, "HSE06-D3(BJ)": 1.12}, "log10_rate_constant_per_second": {"r²SCAN+rVV10": [5.2, 7.4, 8.8, 9.8], "rev-vdW-DF2": [6.7, 8.6, 9.8, 10.7], "optB88-vdW": [3.6, 6.1, 7.7, 8.9], "HSE06-D3(BJ)": [3.1, 5.6, 7.3, 8.5], "spread": [3.6, 3.0, 2.5, 2.2]}}, "log10_share_of_sites_taken_if_it_did_not_react": {"r²SCAN+rVV10": [-1.0, -3.2, -4.6, -5.7], "rev-vdW-DF2": [-2.5, -4.4, -5.7, -6.6], "optB88-vdW": [-0.1, -1.9, -3.6, -4.8], "HSE06-D3(BJ)": [0.0, -1.5, -3.2, -4.4], "spread": [2.5, 2.9, 2.5, 2.2]}}, "reactions": [{"equation": "O–H* + RuCp₂ → O–Ru(C₅H₅)* + CpH", "vibrations": "calculated", "over_its_transition_state_from_the_bound_molecule": {"log10_prefactor_per_second_at_250_C": 11.6, "arrhenius_activation_energy_eV_at_250_C": {"r²SCAN+rVV10": 1.57, "rev-vdW-DF2": 1.52, "optB88-vdW": 1.44, "HSE06-D3(BJ)": 1.78}, "log10_rate_constant_per_second": {"r²SCAN+rVV10": [-7.1, -3.5, -1.1, 0.6], "rev-vdW-DF2": [-6.5, -3.0, -0.7, 1.0], "optB88-vdW": [-5.5, -2.3, 0.0, 1.6], "HSE06-D3(BJ)": [-9.6, -5.6, -2.8, -0.8], "spread": [4.1, 3.3, 2.8, 2.4]}}, "log10_reverse_rate_constant_per_second": {"r²SCAN+rVV10": [12.3, 12.4, 12.5, 12.5], "rev-vdW-DF2": [12.4, 12.5, 12.5, 12.6], "optB88-vdW": [12.4, 12.5, 12.5, 12.6], "HSE06-D3(BJ)": ["at once", "at once", 13.1, 13.1], "spread": [null, null, 0.6, 0.6]}, "desorption_of_its_by_product": "at once", "log10_chance_that_a_colliding_molecule_reacts_before_it_leaves": {"r²SCAN+rVV10": [-12.3, -10.9, -9.9, -9.1], "rev-vdW-DF2": [-13.2, -11.6, -10.5, -9.7], "optB88-vdW": [-9.2, -8.3, -7.7, -7.3], "HSE06-D3(BJ)": [-13.0, -11.3, -10.2, -9.4], "spread": [4.0, 3.3, 2.8, 2.4]}, "log10_rate_per_site_per_second_if_it_were_the_only_reaction": {"r²SCAN+rVV10": [-8.1, -6.7, -5.7, -5.0], "rev-vdW-DF2": [-9.0, -7.4, -6.4, -5.6], "optB88-vdW": [-5.7, -4.2, -3.6, -3.2], "HSE06-D3(BJ)": [-10.0, -7.2, -6.0, -5.3], "spread": [4.3, 3.2, 2.8, 2.4]}}, {"equation": "RuCp₂ → Ru(C₅H₅)* + C₅H₅*", "note": "By r²SCAN+rVV10 at 150 °C its product mostly falls back, so its rate rests on the assumed further step, and would be higher if that is quicker.", "vibrations": "calculated and estimated", "over_its_transition_state_from_the_bound_molecule": {"log10_prefactor_per_second_at_250_C": 11.6, "log10_rate_constant_per_second": {"r²SCAN+rVV10": [-15.6, -10.4, -6.9, -4.3], "rev-vdW-DF2": [-17.0, -11.5, -7.8, -5.1], "optB88-vdW": [-15.8, -10.5, -7.0, -4.4], "HSE06-D3(BJ)": [-18.3, -12.5, -8.7, -5.9], "spread": [2.7, 2.1, 1.8, 1.6]}}, "log10_rate_per_site_per_second_if_it_were_the_only_reaction": {"r²SCAN+rVV10": [-28.9, -26.0, -24.0, -22.6], "rev-vdW-DF2": [-31.8, -28.4, -26.1, -24.4], "optB88-vdW": [-28.2, -24.9, -23.1, -21.8], "HSE06-D3(BJ)": [-30.3, -26.2, -24.2, -22.8], "spread": [3.6, 3.5, 3.0, 2.6]}}]}, "notes_on_the_results": {"doubts": ["This is one patch of 1.5 nm² of one glass, whose sites differ from each other and from other patches'. It has a hollow about 5 Å deep. In r²SCAN+rVV10 its three water molecules gain 1.35, 1.05 and 0.44 eV in turn, so the last is too weakly bound to stay even in moist air, and the second would probably desorb in a hot, dry reactor."]}, "run_times": ["placing of the adsorbate's starts, by geometry alone: 4 s on 4 vCPUs (Intel Xeon).", "relaxations with a learned potential, and not DFT, 2 runs (138 atoms): 2 to 61 s each on one shared H100.", "anneals by molecular dynamics, and relaxations with a learned potential, and not DFT, 3 runs (127 to 138 atoms): 35 to 58 s each on one shared H100.", "search for poses with the learned potential PET-MAD-S 1.6.0 and D3 (138 atoms): 1,105 s on 16 vCPUs (Intel Xeon).", "r²SCAN+rVV10 relaxation, with the learned potential PET-MAD choosing the steps, 12 runs (117 to 138 atoms): 49 to 647 s each on 16 vCPUs (AMD EPYC, Intel Xeon).", "r²SCAN+rVV10 single point, with a search for lower electronic states, 22 runs (117 to 138 atoms): 99 to 1,052 s each on 16 vCPUs (AMD EPYC, Intel Xeon).", "r²SCAN+rVV10 relaxation of a molecule in the DFT code, with the learned potential PET-MAD choosing the steps, 2 runs (11 to 21 atoms): 28 to 95 s each on 8 vCPUs (AMD EPYC, Intel Xeon).", "r²SCAN+rVV10 single point of a molecule in the DFT code, with a search for lower electronic states, 2 runs (11 to 21 atoms): 63 to 102 s each on 8 vCPUs (AMD EPYC, Intel Xeon).", "search for the step's paths with the learned potential PET-MAD and D3(BJ), 2 runs (138 atoms): 3,729 to 8,813 s each on 32 vCPUs (AMD EPYC).", "first guesses at the step's saddles with the learned potential PET-MAD and D3(BJ), 2 runs (138 atoms): 311 to 416 s each on 16 vCPUs (Intel Xeon).", "searches for saddles and their ends with a learned potential, and not DFT, 6 runs (138 atoms): 15 to 622 s each on one shared H100.", "turning groups about their bonds, with no energies, 2 runs: 2 s each on 4 vCPUs (AMD EPYC, Intel Xeon).", "checks of the proposed structures with the learned potential PET-MAD and D3(BJ), 2 runs (138 atoms): 416 to 752 s each on 8 vCPUs (AMD EPYC).", "r²SCAN+rVV10 search for saddles and their ends in the DFT code, with the learned potential PET-MAD choosing the steps, 2 runs (138 atoms): 2,185 to 6,490 s each on 32 vCPUs (AMD EPYC, Intel Xeon).", "rev-vdW-DF2 single point of a molecule in the DFT code, with a search for lower electronic states, 2 runs (11 to 21 atoms): 24 to 34 s each on 8 vCPUs (AMD EPYC).", "optB88-vdW single point of a molecule in the DFT code, with a search for lower electronic states, 2 runs (11 to 21 atoms): 25 to 28 s each on 8 vCPUs (AMD EPYC).", "HSE06-D3(BJ) single point of a molecule in the DFT code, with a search for lower electronic states (21 atoms): 12 s on one H200.", "HSE06-D3(BJ) single point of a molecule in the DFT code, with a search for lower electronic states (11 atoms): 29 s on 8 vCPUs (AMD EPYC).", "rev-vdW-DF2 single point, with a search for lower electronic states, 2 runs (117 to 138 atoms): 51 to 152 s each on 16 vCPUs (AMD EPYC, Intel Xeon).", "optB88-vdW single point, with a search for lower electronic states, 2 runs (117 to 138 atoms): 52 to 132 s each on 16 vCPUs (AMD EPYC, Intel Xeon).", "HSE06-D3(BJ) single point, with a search for lower electronic states (117 atoms): 23 s on one H200.", "rev-vdW-DF2 single points on 5 structures in the DFT code, with a search for lower electronic states (138 atoms): 504 s on 16 vCPUs (AMD EPYC).", "optB88-vdW single points on 5 structures in the DFT code, with a search for lower electronic states (138 atoms): 334 s on 16 vCPUs (AMD EPYC).", "HSE06-D3(BJ) single points on 5 structures in the DFT code, with a search for lower electronic states (138 atoms): 6,148 s on 16 vCPUs (Intel Xeon).", "rev-vdW-DF2 single points on 6 structures in the DFT code, with a search for lower electronic states (138 atoms): 457 s on 16 vCPUs (AMD EPYC).", "optB88-vdW single points on 6 structures in the DFT code, with a search for lower electronic states (138 atoms): 467 s on 16 vCPUs (AMD EPYC).", "HSE06-D3(BJ) single points on 6 structures in the DFT code, with a search for lower electronic states (138 atoms): 6,524 s on 16 vCPUs (Intel Xeon).", "r²SCAN+rVV10 force constants by finite differences in the DFT code, 14 runs (117 to 138 atoms): 213 to 1,214 s each on 16 vCPUs (AMD EPYC, Intel Xeon).", "r²SCAN+rVV10 force constants by finite differences in the DFT code, 2 runs (11 to 21 atoms): 719 to 819 s each on 8 vCPUs (AMD EPYC, Intel Xeon).", "HSE06-D3(BJ) single point, with a search for lower electronic states (138 atoms): 1,830 s on 16 vCPUs (Intel Xeon)."]}